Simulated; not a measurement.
{"material": "amorphous SiO₂/largely crystalline HfO₂ with an oxide layer of Pm, at 3.6×10¹⁴ cations/cm²", "family": "thinner and thicker dipole layers between amorphous silica and largely crystalline hafnia", "design": {"dopant": "Pm", "codopant": null, "share": 50, "cations": 4}, "added_cations_1e14_per_cm2": {"Pm": 3.63}, "method": "Learned potentials made this structure. NEP89 quenched the two films, and PET-MAD relaxed them, and then, with every mass set to 25 u, melted the middle of the stack at 5000 K, held it at 3200 K for 4.5 ps, cooled it to 1400 K in 9 ps and then to 100 K, and relaxed it. r²SCAN in our DFT code at 500 eV (PAW, Γ point, dipole correction) then relaxed it for up to 12 steps, towards 0.12 eV/Å. Atoms tagged 0 stayed where the potentials put them, and those tagged 2 moved as one body. The undoped stacks' and crystalline oxides' values were calculated beforehand in our DFT code, with the same PAW files. A threshold shift is the vacuum step of a blank, which is the same stack with a layer of HfO₂, less this stack's. The learned potential is poor for open 4f shells, so it melted La in place of Pm, and only the DFT relaxation tells the two apart. There Pm is trivalent, with its 4f electrons held in the core, so their levels are left out of the gap. The blank's layer has as many cations as this one. What HSE06 adds to the blank is taken from a blank with eight. No cell was tested for whether bonds still join the silica to the hafnia.", "check_against_measurements": "At this dose the method failed its check. With La, Al and Y, mean shifts from the blank were 0.165 V off, where predicting no shift gives 0.166, though the three came out in the measured order. From the stack with no layer, which wasn't the check's zero, they were 0.05 V off. The measured values were interpolated or scaled from other doses, and the other elements and quantities are unchecked at this one. No measured shift was compared for Pm.", "limits": "There is no silicon channel, gate metal or fixed charge, and the layer was put at the interface by hand. The potentials have no explicit long-range electrostatics. PET-MAD's energies favour large dipoles more than r²SCAN's do, so it probably exaggerates differences between layers. The slab's free faces can set its gap. The melt's height is fixed by an assumed volume for each oxide, which the added thickness mostly repeats.", "note": "This is one small glass. Its step scatters from glass to glass by 0.6 to 1.2 V, depending on the layer, so only the mean of many is a prediction. A state's shares are as our DFT code divides it among the atoms, and another division would give other shares.", "caution": "Some of these results are doubtful; see the notes after them.", "zero_of_the_shifts": "The blank only adds HfO₂ to HfO₂, which should shift nothing, yet its vacuum step lies 0.21 ± 0.05 V from that of the stack with no layer, for an unknown cause. So the zero of these shifts is unsure by about that much, and those from the blank were mostly more negative than the measured ones.", "threshold_shift_of_all_cells_V": {"mean": -0.421, "standard_error": 0.082, "cells": 128, "mean_from_the_stack_with_no_layer": -0.207}, "r2SCAN": {"vacuum_step_hafnia_less_silica_eV": -0.575, "slab_gap_eV": 4.185, "highest_filled_state_shares": {"O": 0.96, "Si": 0.0, "Hf": 0.04, "Pm": 0.0}, "lowest_empty_state_shares": {"O": 0.39, "Si": 0.02, "Hf": 0.53, "Pm": 0.06}, "threshold_shift_V": -0.839, "largest_force_left_eV_per_angstrom": 1.129, "dopants": {"Pm": {"effective_coordination_number": 5.18, "oxygen_bond_angstrom": 2.356, "share_of_its_oxygens_on_Si": 0.48, "share_of_its_oxygens_on_Hf": 0.67}}, "Si_O_Si_bridges": 43, "oxygens_on_one_Si": 11, "O_O_bonds": 0}, "structure_from_the_learned_potentials": {"cell_angstrom": [10.5, 10.5, 28.0], "elements": "O O O O O Si Si Si Si O Si Si O O O O O O O O Si Si O O Si Si O O O O Si O O Si Si O O Si O O Si Si Si Si O Si O O O O O O Si Si O O O Si O O O O O Si O O O O O Si O O Hf O Hf Hf Hf Hf O O O O O O O O O O O Hf O O O O O O O O O O O O O O Hf Hf Hf O O O O O Hf Hf Hf O O O O O Hf Hf Hf Hf Hf Hf O Hf O Hf Hf O O O O O Hf Hf O O Hf O O O Pm Pm O O O O O O Pm Pm", "tags": "0110100111100100111001010110001111000011111110111000011100000000001110012211112111212112212221211212122112122121212112121221222211221111212221121111111111", "positions_angstrom": [[1.5, 6.109, 8.772], [8.308, 1.206, 12.212], [2.157, 0.594, 12.559], [9.453, 1.032, 5.445], [0.4, 7.115, 12.841], [4.208, 8.184, 6.45], [9.647, 2.476, 6.24], [8.042, 5.507, 14.771], [0.206, 8.223, 11.71], [4.178, 9.858, 11.277], [8.392, 4.419, 9.499], [3.072, 6.487, 8.638], [7.533, 4.379, 8.141], [6.759, 6.454, 15.075], [8.498, 3.562, 5.826], [2.8, 2.696, 7.764], [2.237, 1.506, 10.062], [0.171, 2.109, 11.537], [3.12, 8.833, 13.528], [9.347, 2.106, 7.803], [7.524, 4.675, 6.555], [9.211, 1.748, 10.994], [7.769, 8.031, 7.884], [3.319, 5.673, 12.708], [6.704, 9.218, 7.913], [10.498, 6.567, 9.052], [5.707, 6.06, 12.046], [3.265, 4.152, 5.68], [8.193, 6.123, 6.17], [9.105, 8.671, 5.644], [1.767, 1.89, 11.564], [1.315, 8.032, 15.961], [9.277, 0.536, 9.925], [5.513, 2.662, 11.777], [9.963, 10.041, 5.956], [0.976, 9.902, 5.437], [5.645, 8.907, 6.728], [2.952, 1.328, 8.628], [5.867, 1.399, 10.815], [2.486, 3.049, 12.342], [7.09, 5.184, 12.033], [2.792, 9.631, 12.158], [8.439, 10.216, 12.93], [4.244, 5.451, 11.433], [9.797, 5.122, 9.228], [2.338, 2.895, 6.207], [7.13, 9.34, 12.694], [3.732, 6.342, 10.163], [7.605, 5.362, 10.541], [3.351, 7.867, 7.803], [0.69, 3.065, 6.075], [9.98, 10.101, 7.578], [4.397, 5.188, 6.318], [5.168, 0.051, 10.15], [6.006, 9.345, 9.436], [4.663, 3.873, 11.059], [5.934, 4.643, 6.115], [2.359, 10.478, 6.052], [3.961, 5.355, 7.886], [3.424, 9.337, 5.63], [2.252, 0.192, 7.684], [2.692, 1.472, 5.457], [4.458, 0.77, 8.892], [8.807, 7.499, 6.777], [10.143, 7.243, 7.64], [4.354, 6.725, 5.703], [10.197, 7.553, 10.3], [8.531, 3.01, 10.262], [5.13, 1.939, 13.191], [9.003, 0.622, 8.36], [7.481, 0.161, 7.93], [1.658, 8.882, 11.288], [3.826, 4.979, 22.134], [4.976, 3.228, 22.559], [7.895, 8.529, 18.394], [5.163, 3.297, 17.334], [10.145, 3.73, 16.031], [0.103, 6.9, 17.28], [10.226, 3.238, 22.563], [3.824, 9.398, 17.623], [6.644, 4.86, 16.924], [1.344, 3.076, 18.932], [2.534, 3.236, 22.51], [8.15, 5.686, 13.136], [5.297, 4.98, 20.745], [9.159, 3.533, 18.012], [1.397, 6.606, 18.806], [5.296, 8.481, 20.743], [10.223, 10.237, 22.558], [5.548, 10.378, 17.238], [7.781, 10.236, 22.509], [7.823, 8.485, 20.551], [5.297, 1.483, 20.74], [9.411, 5.811, 15.62], [2.531, 10.233, 22.506], [0.91, 0.271, 18.762], [0.963, 3.696, 14.605], [2.575, 1.488, 20.551], [6.453, 1.658, 16.398], [2.574, 8.487, 20.546], [9.333, 8.409, 16.933], [4.973, 10.232, 22.556], [4.971, 6.73, 22.558], [6.538, 6.771, 18.813], [5.594, 6.616, 16.902], [1.162, 10.238, 21.033], [2.44, 1.402, 18.022], [7.824, 4.984, 20.554], [10.222, 6.734, 22.559], [4.909, 9.981, 15.248], [7.779, 6.738, 22.509], [8.57, 0.208, 14.475], [6.415, 3.232, 21.034], [9.736, 1.582, 18.681], [1.165, 3.238, 21.035], [4.457, 1.449, 18.069], [8.794, 0.08, 18.004], [7.826, 1.487, 20.552], [6.516, 10.0, 18.94], [7.783, 3.235, 22.51], [2.348, 4.827, 18.375], [3.824, 8.481, 22.132], [9.074, 8.485, 22.137], [7.82, 4.913, 18.538], [6.411, 6.732, 21.034], [9.077, 4.984, 22.138], [2.53, 6.737, 22.502], [3.829, 1.482, 22.134], [9.058, 6.553, 18.532], [6.601, 2.421, 14.606], [6.412, 10.233, 21.033], [0.046, 8.487, 20.747], [4.229, 5.245, 17.806], [6.416, 3.388, 18.948], [0.045, 1.894, 16.768], [5.107, 3.5, 15.237], [9.078, 1.487, 22.138], [3.137, 9.089, 15.834], [0.047, 1.49, 20.747], [2.575, 4.982, 20.549], [1.16, 6.736, 21.03], [3.005, 3.172, 17.024], [6.526, 8.485, 16.871], [0.045, 4.986, 20.745], [10.242, 10.187, 15.955], [5.565, 8.188, 13.722], [8.145, 3.807, 14.951], [2.242, 0.501, 16.078], [0.984, 5.072, 16.83], [4.119, 7.238, 15.63], [6.779, 3.589, 12.404], [9.762, 9.427, 12.327], [1.761, 6.106, 14.206], [2.952, 2.394, 14.484]]}, "structure_after_r2SCAN": {"cell_angstrom": [10.5, 10.5, 28.0], "elements": "O O O O O Si Si Si Si O Si Si O O O O O O O O Si Si O O Si Si O O O O Si O O Si Si O O Si O O Si Si Si Si O Si O O O O O O Si Si O O O Si O O O O O Si O O O O O Si O O Hf O Hf Hf Hf Hf O O O O O O O O O O O Hf O O O O O O O O O O O O O O Hf Hf Hf O O O O O Hf Hf Hf O O O O O Hf Hf Hf Hf Hf Hf O Hf O Hf Hf O O O O O Hf Hf O O Hf O O O Pm Pm O O O O O O Pm Pm", "tags": "0110100111100100111001010110001111000011111110111000011100000000001110012211112111212112212221211212122112122121212112121221222211221111212221121111111111", "positions_angstrom": [[1.5, 6.109, 8.772], [8.24, 1.232, 12.184], [2.174, 0.647, 12.524], [9.453, 1.032, 5.445], [0.446, 7.173, 12.81], [4.208, 8.184, 6.45], [9.647, 2.476, 6.24], [7.744, 5.413, 14.933], [0.195, 8.257, 11.677], [4.183, 9.887, 11.233], [8.398, 4.454, 9.501], [3.072, 6.487, 8.638], [7.533, 4.379, 8.141], [6.598, 6.692, 14.828], [8.498, 3.562, 5.826], [2.8, 2.696, 7.764], [2.149, 1.451, 10.008], [0.139, 2.092, 11.578], [3.112, 8.831, 13.388], [9.347, 2.106, 7.803], [7.524, 4.675, 6.555], [9.188, 1.773, 10.99], [7.769, 8.031, 7.884], [3.398, 5.634, 12.723], [6.704, 9.218, 7.913], [10.5, 6.57, 9.051], [5.72, 6.109, 11.98], [3.265, 4.152, 5.68], [8.193, 6.123, 6.17], [9.105, 8.671, 5.644], [1.745, 1.912, 11.504], [1.291, 8.262, 15.737], [9.264, 0.555, 9.926], [5.523, 2.688, 11.634], [9.963, 10.041, 5.956], [0.976, 9.902, 5.437], [5.645, 8.907, 6.728], [2.952, 1.328, 8.628], [5.941, 1.424, 10.69], [2.535, 3.101, 12.132], [7.104, 5.218, 12.036], [2.768, 9.692, 12.061], [8.361, 10.196, 12.85], [4.267, 5.464, 11.401], [9.81, 5.118, 9.187], [2.338, 2.895, 6.207], [7.059, 9.352, 12.509], [3.715, 6.381, 10.164], [7.681, 5.437, 10.56], [3.351, 7.867, 7.803], [0.69, 3.065, 6.075], [9.98, 10.101, 7.578], [4.397, 5.188, 6.318], [5.205, 0.061, 10.124], [6.005, 9.327, 9.42], [4.698, 3.921, 10.932], [5.934, 4.643, 6.115], [2.359, 10.478, 6.052], [3.961, 5.355, 7.886], [3.424, 9.337, 5.63], [2.252, 0.192, 7.684], [2.692, 1.472, 5.457], [4.458, 0.77, 8.892], [8.807, 7.499, 6.777], [10.143, 7.243, 7.64], [4.354, 6.725, 5.703], [10.176, 7.557, 10.288], [8.555, 3.042, 10.248], [5.127, 1.914, 13.003], [9.003, 0.622, 8.36], [7.481, 0.161, 7.93], [1.611, 8.969, 11.204], [3.966, 5.114, 21.77], [5.116, 3.363, 22.194], [7.972, 8.684, 18.052], [5.306, 3.416, 16.98], [10.198, 3.809, 15.695], [0.103, 7.018, 16.984], [10.366, 3.372, 22.198], [3.634, 9.97, 17.384], [6.913, 5.055, 16.407], [1.471, 3.214, 18.553], [2.674, 3.37, 22.145], [8.049, 5.612, 13.26], [5.437, 5.114, 20.38], [9.38, 3.722, 17.776], [1.498, 6.703, 18.457], [5.436, 8.616, 20.378], [10.363, 10.371, 22.193], [5.592, 10.565, 16.972], [7.921, 10.37, 22.144], [7.963, 8.62, 20.186], [5.437, 1.617, 20.375], [9.201, 5.769, 15.694], [2.672, 10.367, 22.141], [1.019, 0.429, 18.372], [1.103, 3.875, 14.348], [2.716, 1.622, 20.186], [6.621, 1.674, 16.199], [2.714, 8.621, 20.181], [9.246, 8.437, 16.489], [5.114, 10.366, 22.191], [5.111, 6.864, 22.193], [6.651, 6.843, 18.455], [5.598, 6.788, 16.636], [1.302, 10.372, 20.668], [2.632, 1.434, 17.66], [7.965, 5.118, 20.189], [10.362, 6.868, 22.194], [4.91, 10.113, 15.0], [7.92, 6.873, 22.144], [8.426, 0.226, 14.392], [6.555, 3.366, 20.668], [9.833, 1.697, 18.349], [1.305, 3.373, 20.67], [4.638, 1.712, 17.838], [8.956, 0.094, 17.744], [7.966, 1.622, 20.187], [6.618, 10.184, 18.611], [7.924, 3.37, 22.145], [2.427, 4.934, 17.994], [3.964, 8.615, 21.767], [9.214, 8.619, 21.772], [8.03, 5.11, 18.184], [6.551, 6.866, 20.669], [9.218, 5.118, 21.773], [2.67, 6.871, 22.137], [3.97, 1.616, 21.769], [9.197, 6.811, 18.389], [6.791, 2.221, 14.327], [6.553, 10.367, 20.668], [0.186, 8.621, 20.382], [4.368, 5.293, 17.458], [6.604, 3.635, 18.542], [-0.11, 1.96, 16.369], [5.34, 3.458, 14.934], [9.218, 1.621, 21.773], [3.087, 9.329, 15.571], [0.188, 1.625, 20.382], [2.715, 5.116, 20.184], [1.3, 6.87, 20.665], [3.123, 3.238, 16.616], [6.437, 8.653, 16.645], [0.186, 5.12, 20.38], [10.226, 10.273, 15.724], [5.491, 8.257, 13.563], [8.2, 3.672, 14.775], [2.181, 0.722, 15.614], [1.11, 5.287, 16.416], [4.025, 7.447, 15.533], [6.786, 3.591, 12.262], [9.733, 9.45, 12.31], [1.863, 6.233, 14.135], [3.071, 2.536, 14.256]]}, "notes_on_the_results": {"known_limit": "Where our DFT code holds a lanthanide's 4f shell in the core, it uses pslibrary's PAW files with an added f projector. That projector was set by agreement with VASP, so a repeat in VASP isn't wholly independent. "}, "run_times": ["melt and quench of 2 cells with the learned potential PET-MAD, 64 runs (154 atoms): 2,827 to 5,290 s each on 4 vCPUs (AMD EPYC).", "r²SCAN relaxation in our DFT code, 128 runs (154 atoms): 116 to 854 s each on 16 vCPUs (AMD EPYC, Intel Xeon).", "HSE06 single point in our DFT code, 4 runs (154 atoms): 492 to 603 s each on 16 vCPUs (AMD EPYC)."]}